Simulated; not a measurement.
{"formula": "Sr3CaO4", "space_group": "Cmmm", "property": "point defect", "of": {"defect": "Ca on Sr's site", "site": ["Sr", "4f", 0.25, 0.25, 0.5]}, "method": {"name": "HSE06 supercell at one k-point, with the atoms held where r²SCAN left them after a search in PBEsol, and corrected for its size", "program": "VASP 6.6.1, with our DFT code for the band gap and the permittivities, and pydefect 0.10.1 for the correction"}, "notes": ["An electron that might trap itself beside it wasn't sought.", "The remaining notes are on the crystal's structure and ground state.", "The gap in r²SCAN is typically 20 to 30% too narrow, by our tests."], "caution": "Some of these results are doubtful; see the notes after them.", "structure": {"cell": {"a": 7.181, "b": 10.146, "c": 3.587}, "sites": [["Sr", "2a", 0, 0, 0], ["Sr", "4f", 0.25, 0.25, 0.5], ["Ca", "2b", 0.5, 0, 0], ["O", "4h", 0.2589, 0, 0.5], ["O", "4i", 0, 0.2551, 0]], "relaxed_in": "r²SCAN", "starting_structure": "a calculated one from the Alexandria database"}, "values": {"stable_charges": null, "transition_levels": null}, "ground_state": {"method": "r²SCAN", "program": "our DFT code", "energy_above_hull_meV_per_atom": 27, "magnetic_order": "none"}, "notes_on_the_results": {"notes": ["Charges from +2 to −2 were calculated, in a supercell of 48 atoms whose images lie 9.5 Å apart. There, at one mean-value k-point, away from Γ, VASP relaxed 17 defect structures with PBEsol, and then, with r²SCAN, the best at each charge that the defect held. A relaxation stops, often at its first step in the second functional, once it is predicted to gain under 4 meV more in the first or 8 meV in the second, and that gain is counted. One that runs out of steps may have up to 50 meV left. The size correction (after Kumagai and Oba) uses a static permittivity of 17.9 to 18.6 by axis. Of two sites it is on the one that is lowest at a charge of 0, by 0.15 eV in PBEsol. Its other charges were started only there, and on another site its levels may differ.", "VASP then ran HSE06 on two of the defect's structures and on the perfect cell, with the atoms held. Those are the states that were stable in r²SCAN or might become so, and the hybrid hasn't tested any other charge. The valence-band top is the perfect cell's highest level, moved by r²SCAN's step from its k-point to the true top, and the gap of 4.8 eV is HSE06's by our DFT code.", "Its levels in HSE06 aren't settled, since the study in r²SCAN, with self-interaction taken out, traps a hole on it, and the hybrid binds it less than that study does, and by under 0.6 eV if at all, on a structure from that study.", "Counting from the valence-band top, the study from r²SCAN's energies, in the same gap, has (+1/0) at 0.40 eV. That study's energy at a charge of +1 isn't plain r²SCAN's, whose self-interaction tends to spread a carrier. The trapped hole's energy is taken from its orbital, as calculated in the same structure without that carrier. Not all of that study's levels are settled.", "These further numbers aren't settled. By HSE06's own states, at +1 and 0, (+1/0) lies 0.03 eV inside the valence band, and the charge is 0 throughout the gap."], "on_the_method": {"known_error": "This sort of defect wasn't checked systematically, but donors' levels deeper than 0.1 eV were 0.3 eV from measured ones on average, and anion vacancies' 0.5 eV."}}, "run_times": {"this_property": ["Our DFT code, r²SCAN single point (8 atoms, 80 k-points): 5 s on 4 vCPUs (AMD EPYC).", "Our DFT code, HSE06 single point with band energies, 2 runs (8 atoms, 54 k-points, bands at 1 k-point): 17 to 18 s each on 16 vCPUs (AMD EPYC).", "Our DFT code, r²SCAN single point with band energies (8 atoms, 128 k-points, bands at 4 k-points): 6 s on 4 vCPUs (AMD EPYC).", "Our DFT code, r²SCAN DFPT Γ-point phonons, permittivity and Born charges with their ground state (8 atoms, 80 k-points, further k-points of its own for the field's response): 9 s on 16 vCPUs (AMD EPYC).", "pydefect, finite-size charge corrections, 16 runs: 2 to 4 s each on 4 vCPUs, summing to 35 s.", "Its runs, timed or not, include those on the perfect crystal, and the semilocal search for the defect's structures."]}}